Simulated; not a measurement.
{"formula": "Na2SmSbS4", "space_group": "P2/m", "property": "refractive index and optical absorption", "method": {"name": "r²SCAN by independent particles, moved to HSE06's gap, without excitons, local fields, phonons or spin–orbit coupling", "program": "our DFT code", "known_error": "We have no test with 4f electrons held in the core, and in our tests on 54 other crystals with direct gaps over 1.2 eV, it missed the refractive index measured below the gap by 3% on average."}, "notes": ["If p, d or f levels of Sb form a band edge, spin–orbit coupling mixes them, which can shrink the spread between polarisations. The 4f electrons of Sm are held in the core, so every transition from or to them is missing, and the real crystal can absorb light below these onsets.", "Spin–orbit coupling, which is left out, narrows the band gap by an estimated 0.05 eV, but hardly changes the least direct one.", "The onsets share the error of HSE06's gap. In our tests on six semiconductors with 4f electrons in the core, HSE06's gap was narrower than the measured one, mostly an edge of absorption, by 0.35 eV on average and by up to 0.6.", "Coordinates of k are in the reciprocal axes of the conventional cell.", "The remaining notes are on the crystal's structure and ground state.", "Sm is calculated as trivalent, with its 4f electrons held in the core, so their moment and levels are left out. Its PAW file is pslibrary's, regenerated with an added f projector that was set by agreement with VASP.", "Sm's empty 4f level may really lie below the conduction band, and narrow the gap.", "The gap in r²SCAN is typically 20 to 30% too narrow, by our tests.", "The ground state's values with spin–orbit coupling are our DFT code's without it, plus the changes that VASP finds in r²SCAN, since our DFT code can't add it with our PAW files that hold 4f electrons in the core."], "structure": {"cell": {"a": 6.988, "b": 4.015, "c": 7.027, "beta": 109.22}, "sites": [["Na", "1a", 0, 0, 0], ["Na", "1e", 0.5, 0.5, 0], ["Sm", "1f", 0, 0.5, 0.5], ["Sb", "1g", 0.5, 0, 0.5], ["S", "2m", 0.2481, 0, 0.7318], ["S", "2n", 0.2586, 0.5, 0.268]], "relaxed_in": "r²SCAN", "starting_structure": "a calculated one from the Alexandria database"}, "values": {"refractive_index_at_long_wavelengths": 2.65, "electronic_permittivity": 7.04, "refractive_index_at_589_nm": 2.96, "refractive_index_at_589_nm_by_polarisation": {"nearly perpendicular to the ab plane": 2.7, "along b": 3.06, "at 5° from a": 3.1}, "birefringence_at_long_wavelengths": 0.254, "birefringence_at_589_nm": 0.405, "abbe_number": null, "onset_of_direct_absorption_at_1_per_μm_eV": 2.37, "onset_above_band_gap_eV": 0.36, "onset_of_direct_absorption_at_10_per_μm_eV": 3.07, "direct_absorption_at_589_nm_per_μm": 0, "efficiency_of_an_ideal_solar_cell_0.5_μm_thick_by_direct_absorption_percent": 12.1}, "ground_state": {"method": "r²SCAN", "program": "our DFT code", "energy_above_hull_meV_per_atom": 30, "magnetic_order_without_4f_moments": "none"}, "notes_on_the_results": {"notes": ["Every transition is moved up by 0.34 eV, which makes the least direct gap 2.28 eV, as in HSE06. The band gap in HSE06 is 2.00 eV, and without phonons nothing is absorbed between the two.", "The transition across r²SCAN's least direct gap, at the zone-boundary point k = (0.5, 0, 0), is allowed: its Kane energy 2|p|²/m is 1.30 eV, as a mean over polarisations.", "Some polarisation reaches 1 per μm at 2.29 eV, and at 2.99 eV all of them do, a spread of 0.70 eV. The first polarisation lies nearly perpendicular to the bc plane and the last along b, 90° apart.", "Up to 9 eV, the mean ε₂, smoothed by 0.1 eV, has peaks of 10 at 3.5 eV, 13 at 4.0 eV and 11 at 5.0 eV.", "The mean index rises by 0.3136 from 656 to 486 nm, for an Abbe number of 6.3, which doesn't count, since the crystal absorbs at or near those wavelengths.", "Sunlight (AM1.5G) offers 14.5 mA/cm² above the band gap of 2.00 eV, of which a film 500 nm thick on a mirror, with no reflection at its front, absorbs 7.8 by direct transitions. With only the radiative loss of a perfect absorber with that gap, a film's efficiency would be 12.1%."]}, "run_times": {"this_property": ["Our DFT code, HSE06 single point with band energies (8 atoms, 54 k-points, bands at 6 k-points): 60 s on 16 vCPUs (Intel Xeon).", "Our DFT code, r²SCAN single point with independent-particle optics (8 atoms, 96 k-points, 24-point k-mesh for the optics, 74 bands, k·p interpolation between the k-points): 40 s on 4 vCPUs (AMD EPYC).", "Our DFT code, r²SCAN single point with independent-particle optics (8 atoms, 96 k-points, 1 k-point for the optics, 20 empty bands): 14 s on 4 vCPUs (AMD EPYC).", "Together these used 20 vCPU-minutes."]}}